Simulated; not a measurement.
{"formula": "Y2MgSe4", "space_group": "Fd-3m", "property": "point defect", "of": {"defect": "interstitial H"}, "method": {"name": "r²SCAN+rVV10 supercell at one k-point, searched from several starting structures in PBEsol, corrected for its size, and set against HSE06's band edges", "program": "VASP 6.6.1, with our DFT code for the band edges and the permittivity, and pydefect 0.10.1 for the correction", "known_error": "Hydrogen's levels were 0.07 eV from measured ones on average in eight semiconductors; formation energies were 0.5 eV off for Schottky and Frenkel pairs, nearly all in halides, and a like calculation of neutral oxygen vacancies was 0.8 eV off."}, "notes": ["Charges from +1 to −1 were calculated, in a supercell of 56 atoms whose images lie 11.6 Å apart. There, at one mean-value k-point, away from Γ, VASP relaxed ten defect structures with PBEsol, and then, with r²SCAN+rVV10, the best at each charge that the defect held. A relaxation stops, often at its first step in the second functional, once it is predicted to gain under 4 meV more in the first or 8 meV in the second, and that gain is counted. One that runs out of steps may have up to 50 meV left. The size correction (after Kumagai and Oba) uses a static permittivity of 12.1.", "H₂ is taken as no richer than at 1000 K and 1 bar, and all else is at 0 K.", "Only its likeliest places were calculated, so a lower one may have been missed. Only the nearest neighbours are listed, so longer bonds may be left out.", "The remaining notes are on the crystal's structure and ground state.", "The gap in r²SCAN+rVV10 is typically 20 to 30% too narrow, by our tests."], "values": {"host_band_gap_eV": 2.17, "stable_charges": [1, -1], "transition_levels": [{"charges": "+1/-1", "above_valence_band_eV": 1.39, "below_conduction_band_eV": 0.78}], "formation_energy_with_fermi_level_at_valence_band_top_eV": {"+1": 0.39, "-1": 3.17}, "formation_energy_with_fermi_level_in_mid_gap_eV": 1.47, "growth_for_these_energies": {"favours_the_defect": "most", "chemical_potentials_from_elements_at_0_K_eV": {"H": -0.71}, "in_equilibrium_with": ["H₂ gas at 1000 K and 1 bar"]}}, "structure": {"origin_choice": 2, "cell": {"a": 11.588}, "sites": [["Y", "16c", 0, 0, 0], ["Mg", "8b", 0.375, 0.375, 0.375], ["Se", "32e", 0.2459, 0.2459, 0.2459]], "relaxed_in": "r²SCAN+rVV10", "starting_structure": "a calculated one from the Materials Project"}, "ground_state": {"method": "r²SCAN+rVV10", "program": "our DFT code", "energy_above_hull_meV_per_atom": 7, "magnetic_order": "none"}, "notes_on_the_results": {"notes": ["Aligned by the mean electrostatic potential, HSE06's valence-band top lies 0.29 eV below r²SCAN+rVV10's, and its conduction-band bottom 0.11 eV above r²SCAN+rVV10's, whose gap is 1.77 eV with the supercell's settings. Unless it is said below, a deep level stays put while those edges move, so its depth changes by that edge's shift.", "The level (+1/−1) takes more than one electron at once (negative U), and there the charge 0 lies 0.74 eV higher by a hydrogen-like estimate.", "At a charge of +1, it has 1 Se at 1.53 Å. At a charge of −1, it has 4 Y at 2.31 Å and 4 Se at 2.63 Å."]}, "run_times": {"this_property": ["Our DFT code, r²SCAN single point, 2 runs (14 atoms): 11 s (3×3×3 k-mesh) and 12 s (5×5×5 k-mesh) on 4 vCPUs (AMD EPYC).", "Our DFT code, r²SCAN single point with band energies, 3 runs (14 atoms): from 8 s (3×3×3 k-mesh, bands at 2 k-points) to 14 s (3×3×3 k-mesh, bands at 22 k-points) on 4 vCPUs (AMD EPYC), summing to 35 s.", "Our DFT code, HSE06 single point (14 atoms, 3×3×3 k-mesh): 29 s on 16 vCPUs (AMD EPYC).", "Our DFT code, r²SCAN DFPT Γ-point phonons, permittivity and Born charges with their ground state (14 atoms, 4×4×4 k-mesh, further k-points of its own for the field's response): 64 s on 16 vCPUs (AMD EPYC).", "pydefect, finite-size charge corrections, 10 runs: 2 s each on 4 vCPUs (AMD EPYC), summing to 20 s.", "Its runs, timed or not, include those on the perfect crystal, and any on an element, but not those behind its hull of competing phases."]}}